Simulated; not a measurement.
{"material": "amorphous SiO₂/largely crystalline HfO₂ with an oxide layer of 50% Na and 50% Ti", "family": "dipole layers between amorphous silica and largely crystalline hafnia", "design": {"dopant": "Ti", "codopant": "Na", "share": 50}, "added_cations_1e14_per_cm2": {"Na": 3.63, "Ti": 3.63}, "method": "Learned potentials made this structure. NEP89 quenched the two films, and PET-MAD relaxed them, and then, with every mass set to 25 u, melted the middle of the stack at 5000 K, held it at 3200 K for 4.5 ps, cooled it to 1400 K in 9 ps and then to 100 K, and relaxed it. r²SCAN at 500 eV (PAW, Γ point, dipole correction) then relaxed it for up to 12 steps, towards 0.12 eV/Å. Atoms tagged 0 stayed where the potentials put them, and those tagged 2 moved as one body. The undoped stacks' and crystalline oxides' values were calculated beforehand in the DFT code, with the same PAW files. A threshold shift is the vacuum step of a blank, which is the same stack with a layer of HfO₂, less this stack's.", "check_against_measurements": "This method missed its check: for six elements, differences between mean shifts were 0.32 V off, where 0.25 was allowed and predicting no change gives 0.44. That supports a large change's direction, and not its size. The other quantities are unchecked. No measured shift was compared for Na. Measured with Ti alone, in other stacks: about +0.25 V for 1 nm of its oxide (Maeng et al., Applied Physics Letters 96, 082905, 2010).", "limits": "There is no silicon channel, gate metal or fixed charge, and the layer was put at the interface by hand. The potentials have no explicit long-range electrostatics. PET-MAD's energies favour large dipoles more than r²SCAN's do, so it probably exaggerates differences between layers. The slab's free faces can set its gap. The melt's height is fixed by an assumed volume for each oxide, which the added thickness mostly repeats.", "note": "This is one small glass. Its step scatters from glass to glass by 0.6 to 1.2 V, depending on the layer, so only the mean of many is a prediction. A state's shares are as the DFT code divides it among the atoms, and another division would give other shares.", "zero_of_the_shifts": "The blank only adds HfO₂ to HfO₂, which should shift nothing, yet its vacuum step lies 0.26 ± 0.05 V from that of the stack with no layer, for an unknown cause. So the zero of these shifts is unsure by about that much, and those from the blank were mostly more negative than the measured ones.", "threshold_shift_of_all_cells_V": {"mean": -0.97, "standard_error": 0.075, "cells": 127, "mean_from_the_stack_with_no_layer": -0.704}, "r2SCAN": {"vacuum_step_hafnia_less_silica_eV": 0.396, "slab_gap_eV": 3.361, "highest_filled_state_shares": {"O": 0.95, "Si": 0.0, "Hf": 0.05, "Ti": 0.0, "Na": 0.0}, "lowest_empty_state_shares": {"O": 0.23, "Si": 0.01, "Hf": 0.01, "Ti": 0.75, "Na": 0.0}, "threshold_shift_V": -2.34, "largest_force_left_eV_per_angstrom": 0.067, "dopants": {"Na": {"effective_coordination_number": 4.78, "oxygen_bond_angstrom": 2.43, "share_of_its_oxygens_on_Si": 0.52, "share_of_its_oxygens_on_Hf": 0.43}, "Ti": {"effective_coordination_number": 4.24, "oxygen_bond_angstrom": 1.863, "share_of_its_oxygens_on_Si": 0.44, "share_of_its_oxygens_on_Hf": 0.44}}, "Si_O_Si_bridges": 44, "oxygens_on_one_Si": 8, "O_O_bonds": 0}, "structure_from_the_learned_potentials": {"cell_angstrom": [10.5, 10.5, 29.0], "elements": "O O O O O Si Si O Si Si Si Si O O O O O O Si O O O Si O Si Si O Si Si O O O O O O Si O O O O Si O O O O Si Si Si O O O Si Si Si O O O O O O O Si O O O Si O O Si Si O O Hf Hf O Hf Hf O Hf O O O O O Hf O O O O Hf O O Hf Hf Hf Hf Hf O Hf O O Hf Hf O O O O O O O O Hf O O Hf O Hf O O O O O Hf O O Hf O O O O O Hf O O O O Hf O Hf O O O Hf O O Ti O Ti Ti O Na O Na Na O O O Na O O Ti O", "tags": "111000101010110100111100010011000101110011101011010100111101110001110000212121122211121111122121111122212111222222222221211111122122211121121222111111111111111111", "positions_angstrom": [[7.415, 0.731, 10.157], [1.128, 7.936, 9.794], [5.575, 4.96, 16.238], [3.056, 2.138, 5.552], [9.836, 2.84, 7.845], [6.588, 8.017, 8.802], [10.418, 4.99, 12.407], [6.633, 6.939, 7.597], [2.712, 8.218, 9.587], [5.746, 5.693, 7.109], [7.62, 4.346, 12.539], [9.728, 3.36, 6.29], [9.461, 9.721, 10.783], [1.31, 1.865, 14.532], [7.892, 8.933, 8.647], [9.954, 1.373, 12.138], [4.562, 0.267, 6.719], [6.863, 2.815, 7.785], [6.24, 6.743, 11.65], [2.18, 1.893, 12.067], [7.634, 3.079, 11.505], [6.401, 7.505, 10.258], [1.737, 2.535, 6.386], [1.404, 1.349, 7.462], [3.181, 6.99, 6.965], [0.846, 6.372, 10.184], [0.522, 5.616, 8.794], [4.098, 9.515, 7.586], [9.571, 10.271, 12.357], [5.863, 10.327, 14.521], [2.936, 9.624, 8.738], [5.341, 8.984, 8.475], [10.031, 4.957, 6.416], [8.114, 10.05, 12.992], [1.696, 6.51, 6.564], [0.664, 2.164, 11.462], [3.398, 8.13, 11.065], [3.065, 6.582, 13.429], [3.284, 7.019, 8.6], [5.412, 4.876, 8.471], [5.59, 1.349, 14.06], [0.77, 1.719, 9.887], [7.374, 5.624, 11.596], [1.871, 3.975, 7.154], [6.689, 4.406, 13.818], [6.883, 3.196, 6.19], [2.284, 5.383, 14.287], [2.562, 2.303, 13.644], [3.531, 8.483, 6.463], [2.852, 3.91, 13.853], [0.426, 2.668, 5.43], [3.358, 6.643, 11.826], [5.512, 3.273, 8.585], [0.095, 1.511, 8.417], [10.188, 6.163, 11.288], [6.342, 7.82, 12.818], [2.209, 5.854, 10.965], [0.785, 5.529, 13.647], [6.562, 4.777, 6.06], [5.905, 1.434, 12.418], [6.234, 2.342, 15.17], [8.535, 10.174, 9.517], [9.449, 0.382, 8.32], [4.343, 6.039, 6.385], [8.344, 2.953, 5.582], [6.661, 1.881, 11.063], [5.497, 2.553, 10.047], [4.803, 5.982, 11.625], [0.892, 5.282, 7.256], [4.426, 1.811, 6.343], [4.299, 2.592, 7.766], [5.72, 2.302, 5.495], [7.336, 1.748, 23.14], [0.38, 2.695, 19.404], [2.083, 0.605, 23.56], [0.259, 7.918, 19.43], [3.835, 1.755, 23.14], [5.689, 9.42, 19.847], [9.2, 0.096, 18.023], [2.08, 5.859, 23.567], [0.333, 3.008, 21.561], [9.083, 8.298, 23.509], [5.506, 6.897, 19.738], [0.339, 9.279, 18.022], [3.762, 2.727, 19.454], [5.588, 0.605, 23.563], [3.696, 4.074, 17.958], [3.794, 6.6, 17.867], [2.12, 1.571, 19.671], [7.384, 2.612, 19.392], [9.127, 1.569, 19.554], [0.33, 5.534, 21.753], [3.831, 7.009, 23.137], [2.077, 0.057, 18.12], [9.084, 9.666, 22.031], [5.377, 5.394, 18.284], [7.359, 7.924, 19.494], [5.603, 4.127, 19.85], [9.088, 5.256, 18.147], [9.063, 6.761, 19.65], [9.081, 5.857, 23.57], [0.332, 1.751, 23.14], [5.584, 9.67, 22.034], [5.54, 1.617, 19.697], [5.583, 5.861, 23.567], [2.136, 9.38, 19.87], [7.64, 8.877, 17.673], [2.046, 4.151, 19.871], [7.336, 0.283, 21.742], [5.582, 3.047, 23.514], [9.084, 3.043, 23.523], [2.082, 9.672, 22.031], [2.08, 8.3, 23.503], [0.332, 8.26, 21.55], [7.334, 7.006, 23.139], [0.332, 0.287, 21.745], [9.083, 4.416, 22.048], [7.342, 3.006, 21.561], [5.579, 8.301, 23.509], [3.91, 9.3, 17.909], [3.834, 8.261, 21.551], [7.286, 1.009, 17.936], [1.996, 5.409, 18.052], [2.01, 6.831, 19.561], [0.448, 1.304, 17.874], [5.493, 0.185, 18.285], [0.321, 4.068, 17.902], [7.338, 8.255, 21.553], [3.832, 5.533, 21.754], [3.859, 1.336, 17.798], [3.836, 0.287, 21.747], [5.583, 4.421, 22.045], [2.085, 3.046, 23.515], [7.473, 3.753, 17.706], [9.021, 4.087, 19.857], [7.206, 6.397, 18.042], [0.331, 7.008, 23.137], [0.2, 6.557, 17.748], [3.774, 7.974, 19.435], [9.082, 0.6, 23.561], [9.014, 9.354, 19.869], [7.335, 5.533, 21.753], [2.08, 4.419, 22.044], [3.835, 3.008, 21.558], [8.475, 8.19, 15.001], [0.562, 0.194, 15.056], [9.552, 0.224, 15.974], [7.492, 7.43, 16.346], [6.981, 4.141, 15.677], [6.034, 7.875, 15.549], [3.761, 8.084, 15.905], [9.109, 4.467, 13.128], [3.229, 1.378, 9.933], [10.383, 6.846, 15.406], [0.516, 3.752, 11.558], [1.894, 10.05, 16.042], [0.225, 9.773, 13.384], [4.059, 2.993, 16.066], [3.951, 1.609, 14.085], [2.198, 5.652, 15.848], [7.041, 8.961, 14.061], [8.359, 5.542, 16.034]]}, "structure_after_r2SCAN": {"cell_angstrom": [10.5, 10.5, 29.0], "elements": "O O O O O Si Si O Si Si Si Si O O O O O O Si O O O Si O Si Si O Si Si O O O O O O Si O O O O Si O O O O Si Si Si O O O Si Si Si O O O O O O O Si O O O Si O O Si Si O O Hf Hf O Hf Hf O Hf O O O O O Hf O O O O Hf O O Hf Hf Hf Hf Hf O Hf O O Hf Hf O O O O O O O O Hf O O Hf O Hf O O O O O Hf O O Hf O O O O O Hf O O O O Hf O Hf O O O Hf O O Ti O Ti Ti O Na O Na Na O O O Na O O Ti O", "tags": "111000101010110100111100010011000101110011101011010100111101110001110000212121122211121111122121111122212111222222222221211111122122211121121222111111111111111111", "positions_angstrom": [[7.356, 0.649, 10.069], [1.108, 7.942, 9.777], [5.354, 4.605, 16.022], [3.056, 2.138, 5.552], [9.836, 2.84, 7.845], [6.588, 8.017, 8.802], [10.279, 4.937, 12.303], [6.633, 6.939, 7.597], [2.697, 8.211, 9.588], [5.746, 5.693, 7.109], [7.504, 4.184, 12.438], [9.728, 3.36, 6.29], [9.45, 9.651, 10.719], [1.189, 1.686, 14.51], [7.892, 8.933, 8.647], [9.827, 1.26, 12.121], [4.562, 0.267, 6.719], [6.863, 2.815, 7.785], [6.161, 6.502, 11.492], [2.031, 1.773, 12.029], [7.635, 2.821, 11.556], [6.393, 7.437, 10.223], [1.737, 2.535, 6.386], [1.404, 1.349, 7.462], [3.181, 6.99, 6.965], [0.784, 6.389, 10.173], [0.522, 5.616, 8.794], [4.098, 9.515, 7.586], [9.469, 10.141, 12.304], [5.672, 10.028, 14.318], [2.936, 9.624, 8.738], [5.341, 8.984, 8.475], [10.031, 4.957, 6.416], [7.999, 9.853, 12.872], [1.696, 6.51, 6.564], [0.524, 2.073, 11.451], [3.355, 8.064, 11.076], [3.056, 6.388, 13.376], [3.284, 7.019, 8.6], [5.412, 4.876, 8.471], [5.433, 1.052, 13.876], [0.728, 1.66, 9.885], [7.209, 5.311, 11.317], [1.871, 3.975, 7.154], [6.499, 4.234, 13.643], [6.883, 3.196, 6.19], [2.194, 5.188, 14.165], [2.424, 2.108, 13.603], [3.531, 8.483, 6.463], [2.748, 3.712, 13.748], [0.426, 2.668, 5.43], [3.303, 6.543, 11.773], [5.512, 3.273, 8.585], [0.095, 1.511, 8.417], [10.08, 6.142, 11.211], [6.305, 7.481, 12.731], [2.111, 5.81, 10.937], [0.724, 5.422, 13.496], [6.562, 4.777, 6.06], [5.715, 1.181, 12.234], [6.141, 2.045, 14.924], [8.535, 10.158, 9.485], [9.449, 0.382, 8.32], [4.343, 6.039, 6.385], [8.344, 2.953, 5.582], [6.595, 1.74, 11.01], [5.488, 2.538, 10.03], [4.688, 5.831, 11.416], [0.892, 5.282, 7.256], [4.426, 1.811, 6.343], [4.299, 2.592, 7.766], [5.72, 2.302, 5.495], [7.084, 1.278, 22.892], [0.132, 2.266, 19.15], [1.831, 0.134, 23.312], [0.016, 7.502, 19.193], [3.583, 1.285, 22.892], [5.445, 8.966, 19.589], [8.952, -0.327, 17.779], [1.828, 5.388, 23.32], [0.081, 2.538, 21.313], [8.831, 7.828, 23.261], [5.274, 6.449, 19.536], [0.096, 8.865, 17.77], [3.511, 2.299, 19.215], [5.336, 0.134, 23.315], [3.463, 3.679, 17.741], [3.579, 6.2, 17.664], [1.871, 1.13, 19.432], [7.134, 2.178, 19.152], [8.884, 1.129, 19.287], [0.079, 5.063, 21.505], [3.579, 6.538, 22.89], [1.839, -0.362, 17.914], [8.832, 9.196, 21.783], [5.143, 4.989, 18.081], [7.123, 7.492, 19.263], [5.378, 3.665, 19.598], [8.863, 4.847, 17.926], [8.818, 6.32, 19.418], [8.829, 5.386, 23.323], [0.08, 1.281, 22.893], [5.332, 9.199, 21.787], [5.284, 1.171, 19.478], [5.331, 5.39, 23.319], [1.874, 8.929, 19.626], [7.483, 8.456, 17.44], [1.797, 3.698, 19.626], [7.084, -0.187, 21.495], [5.33, 2.576, 23.267], [8.832, 2.573, 23.275], [1.83, 9.202, 21.783], [1.828, 7.829, 23.256], [0.08, 7.789, 21.303], [7.082, 6.535, 22.892], [0.08, -0.184, 21.497], [8.831, 3.945, 21.8], [7.09, 2.536, 21.314], [5.327, 7.83, 23.262], [3.654, 8.898, 17.682], [3.582, 7.79, 21.304], [7.019, 0.585, 17.688], [1.765, 5.006, 17.861], [1.774, 6.401, 19.35], [0.22, 0.896, 17.596], [5.232, -0.225, 18.066], [0.082, 3.66, 17.668], [7.086, 7.785, 21.305], [3.58, 5.062, 21.507], [3.619, 0.941, 17.556], [3.584, -0.184, 21.499], [5.331, 3.95, 21.797], [1.833, 2.575, 23.267], [7.243, 3.351, 17.46], [8.768, 3.634, 19.605], [6.953, 6.002, 17.798], [0.079, 6.537, 22.889], [-0.032, 6.151, 17.538], [3.544, 7.552, 19.205], [8.83, 0.129, 23.313], [8.776, 8.912, 19.626], [7.083, 5.062, 21.506], [1.828, 3.948, 21.796], [3.583, 2.538, 21.31], [8.315, 7.844, 14.819], [0.378, -0.008, 14.97], [9.278, -0.129, 15.735], [7.288, 7.051, 16.132], [6.8, 3.826, 15.506], [5.855, 7.608, 15.352], [3.548, 7.699, 15.696], [8.955, 4.503, 13.048], [3.242, 1.357, 10.089], [10.256, 6.638, 15.304], [0.332, 3.66, 11.484], [1.68, 9.682, 15.832], [0.142, 9.617, 13.272], [3.979, 2.615, 15.926], [3.805, 1.357, 13.956], [2.024, 5.428, 15.712], [6.936, 8.694, 13.924], [8.183, 5.18, 15.832]]}, "run_times": ["melt and quench of 2 cells with the learned potential PET-MAD, 64 runs (162 atoms): 1,758 to 5,861 s each on 4 vCPUs (AMD EPYC, Intel Xeon).", "r²SCAN relaxation, 127 runs (162 atoms): 90 to 885 s each on 16 vCPUs (AMD EPYC, Intel Xeon).", "HSE06 single point, 4 runs (162 atoms): 445 to 780 s each on 16 vCPUs (AMD EPYC, Intel Xeon)."]}